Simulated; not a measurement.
{"what": "The passage of one NO molecule from the gas through monolayer h-BN with a 13-atom hole (the three rings about one B) whose 9 rim atoms each carry one H.", "series": ["Gases through monolayer h-BN with a 13-atom hole (the three rings about one B) whose 9 rim atoms each carry one H (the gas changes)", "NO through openings in monolayer h-BN (the opening changes)"], "method": "Plane-wave PAW DFT in VASP 6.6.1, with Gaussian smearing of 0.01 eV, and a correction of the energy for the cell's dipole. Structures, and every value that names no other method, are from r²SCAN+rVV10 on Γ alone, at its own lattice constant. Structures, paths and vibrations are on quicker settings (450 eV, coarser grids and softer datasets), and the values under energies are single points at 500 eV. At each minimum and top the next lower total moment was tried too. So was the next higher, if the free guest and the empty sheet have that much, if moments were opposed, or if the gap for turning a spin was under 1.2 eV. Where a low-lying state had two or more unpaired electrons on separate atoms, one start with those opposed was tried as well. The values of HSE06+D3(BJ), rev-vdW-DF2, RPBE+D3(0) are single points at those structures, from r²SCAN+rVV10's lowest spin state and any of another total within 0.4 eV, and not their own minima or saddles. D3 is added by the library dftd3, with no three-body term. The periodic cell is neutral, with one guest, and the sheet free-standing, with no substrate or field. Spin is collinear, with no spin–orbit coupling. Energies are static, with no zero-point or thermal terms, except where they say so.", "search": "The learned potential PET-MAD-S 1.6 proposed the structures. It relaxed the gas from 36 random places and turns within the sheet, each at a fixed height and within 4.0 Å of the defect's middle, and from ten above it. From 2 of the lowest of those in which the gas and the sheet stayed whole, it pulled the gas out to both sides, which gave 2 whole ways through. r²SCAN+rVV10 followed the lowest from end to end, by our own optimiser: each image was relaxed across the path, with a spring to its proposed place, and the saddles of any highest humps were then converged with no spring. A saddle's order was tested only in the gas's own vibrations. Minima were relaxed in r²SCAN+rVV10 with every atom free and the cell fixed. No way was tried on which the gas comes out in pieces or changes atoms with the sheet, and reactions weren't searched for, so a lower route or minimum may exist.", "lab_check": "This kind missed four of its five marks against measurements, in r²SCAN+rVV10, one of them only for want of two rates. The barriers out of bilayer silica's cage for Ar, Kr and Xe are 1% under, 11% over and 22% over those that we infer from release temperatures on Ru (Zhong et al., Adv. Funct. Mater. 29, 1806583), so their rise from Ar to Xe is 57% too steep. Ten wells on graphene are 19% deeper in all than values scaled from graphite's, and neon's twice as deep. Three wells' heights are within 4%. Of twelve measured limits on rates through perfect sheets, ten are met, and for two we have no rate. We found no measured barrier for a known vacancy, boundary or hole, so those are unchecked.", "known_errors": "The search can miss a lower path or minimum. Eight random cases were searched again, harder and from another seed: seven gave the same within 2 meV, and one a top 16% higher. In cells 1.8 times as large, three cases on graphene and h-BN had tops and wells within 7%. The other functionals are at the main one's lattice constant, so part of their spread is strain. In graphene and h-BN, RPBE gains about 0.8 eV for each Å by which the sheet's bonds lengthen in all, which can be most of a low barrier, and rev-vdW-DF2 a third of that. On the chalcogenides that turns the relaxations' noise into up to 0.01 eV, or all of helium's well. ", "definitions": "Energies count from the free, relaxed gas and the empty sheet, unless they say otherwise. The path runs from above the sheet to below it. A height is that of the gas's centre of mass over the sheet's middle plane, as that lies about the opening. A well is a minimum in which the gas is whole, and none of its atoms lies within 1.2 times their covalent radii's sum of one of the sheet's. A minimum that fails that test counts as bonded, but for a noble gas's. The energy that is simply called the well's is that of the lowest before the path's first hump, or where the faces are alike, of any deeper one after its last, whose mirror image would come first. One within the opening is any between the first and last humps, and can lie outside the sheet. The contacts are the shortest, and the tightest for the atoms' covalent radii, and needn't be whole shells. An element's widening is the mean move, away from the gas and within the sheet's plane, of its atom that is nearest to the gas and any up to 0.3 Å further. A tilt is the angle of the line from its N to its O from the upward normal.", "empty_sheet": {"cell": "B41N42H9", "lattice_constant_A": 2.498, "faces_are_alike": true, "widest_straight_channel_radius_to_the_nuclei_A": 2.93, "buckling_A": 0.76, "cell_moment_muB": 0, "gap_between_the_cells_levels_at_Γ_eV": {"r²SCAN+rVV10": 5.05, "HSE06+D3(BJ)": 5.57}, "about": "This is the lowest form that was found from starts near the plain cut. One whose atoms have hopped to other sites could be lower.", "largest_move_as_the_opening_relaxed_A": 0.74}, "free_gas": {"bonds_A": ["N–O 1.159"], "moment_muB": {"r²SCAN+rVV10": 1.0, "HSE06+D3(BJ)": 1.0, "rev-vdW-DF2": 1.0, "RPBE+D3(0)": 1.0}}, "outcome": "In r²SCAN+rVV10 the path's images show no hump of over 0.02 eV, so no saddle was climbed.", "energies": {"well_over_the_free_gas_eV": {"r²SCAN+rVV10": -0.18, "HSE06+D3(BJ)": -0.144, "rev-vdW-DF2": -0.16, "RPBE+D3(0)": -0.198}}, "agreement": {"well_over_the_free_gas": "The 4 functionals span 0.054 eV (30% of r²SCAN+rVV10's value), and agree on the sign."}, "well": {"height_A": 0.39, "from_the_axis_A": 0.1, "tilt_degrees": 54, "own_bonds_A": ["N–O 1.157"], "closest_contacts_A": ["O to H 2.48", "O to H 2.49", "N to H 2.63", "N to H 2.67", "N to H 2.82", "N to H 2.88"], "bader_charge_e": 0.0, "largest_move_of_a_sheet_atom_A": 0.64, "cell_moment_muB": {"r²SCAN+rVV10": 1.0, "HSE06+D3(BJ)": 1.0, "rev-vdW-DF2": 1.0, "RPBE+D3(0)": 1.0}, "gap_between_the_cells_levels_at_Γ_eV": {"r²SCAN+rVV10": 0.93, "HSE06+D3(BJ)": 2.28}}, "path": {"about": "In r²SCAN+rVV10 on the quicker settings, with the smearing's entropy. Here energies count from the first image, in which the gas is already near the sheet, at about -0.05 eV from the free gas. The images include the saddles that were climbed. The others are only roughly relaxed, on springs, and can lie a few per cent over those. Of two humps that mirror each other only one was climbed.", "images_height_A": [3.82, 3.43, 3.03, 2.64, 2.25, 2.07, 1.92, 1.87, 1.82, 1.61, 1.32, 1.05, 0.73, 0.33, -0.06, -0.43, -0.82, -1.11, -1.27, -1.47, -1.63, -1.79, -1.88, -2.03, -2.22, -2.6, -3.0, -3.41, -3.81], "images_eV": [0.0, -0.03, -0.06, -0.09, -0.1, -0.1, -0.1, -0.1, -0.09, -0.09, -0.09, -0.1, -0.11, -0.11, -0.11, -0.11, -0.1, -0.09, -0.09, -0.09, -0.09, -0.09, -0.1, -0.1, -0.1, -0.09, -0.06, -0.02, 0.0], "images_tilt_degrees": [51, 57, 59, 57, 58, 64, 64, 62, 67, 73, 73, 64, 65, 74, 82, 94, 101, 98, 100, 105, 109, 115, 114, 111, 102, 108, 111, 111, 111], "images_cell_moment_muB": [1.0, 1.0, 1.0, 1.0, 1.0, 1.0, 1.0, 1.0, 1.0, 1.0, 1.0, 1.0, 1.0, 1.0, 1.0, 1.0, 1.0, 1.0, 1.0, 1.0, 1.0, 1.0, 1.0, 1.0, 1.0, 1.0, 1.0, 1.0, 1.0]}, "structures": {"about": "Cartesian positions in Å, from r²SCAN+rVV10, of the guest and then of 30 of the sheet's atoms about its way.", "cell": [[14.99, 8.654, 0.0], [-14.99, 8.654, 0.0], [0.0, 0.0, 14.0]], "empty": ["B 3.76 -2.17 0.02", "N 3.79 -0.75 -0.03", "B 5.00 0.00 -0.08", "B -3.77 2.18 -0.01", "N -3.75 3.60 -0.10", "B -2.50 4.33 -0.18", "N -1.25 3.66 -0.31", "B 0.00 4.35 -0.30", "N 1.25 3.67 -0.37", "B 3.78 2.18 -0.23", "B 2.50 4.34 -0.27", "N 3.76 3.61 -0.23", "B -2.51 -4.33 0.29", "B 0.00 -4.37 0.26", "B 2.50 -4.33 0.11", "N 2.54 -2.91 0.09", "B -3.77 -2.17 0.31", "N -2.55 -2.91 0.39", "B -5.00 0.00 0.18", "N -3.80 -0.75 0.32", "N -4.99 1.45 0.08", "H -1.68 -2.41 0.45", "H -2.93 -0.25 0.37", "H -2.74 1.58 -0.01", "H -1.25 2.66 -0.36", "H 1.25 2.66 -0.43", "H 2.75 1.58 -0.31", "H 2.92 -0.24 -0.04", "H 1.67 -2.40 0.10", "H 0.00 -3.17 0.36"], "well": ["N -0.31 0.26 0.03", "O 0.45 -0.27 0.71", "B 3.77 -2.18 0.42", "N 3.80 -0.75 0.47", "B 5.00 0.00 0.29", "B -3.79 2.19 -0.33", "N -3.76 3.61 -0.28", "B -2.50 4.34 -0.30", "N -1.25 3.67 -0.40", "B 0.00 4.35 -0.30", "N 1.25 3.66 -0.28", "B 3.77 2.18 0.09", "B 2.49 4.33 -0.13", "N 3.75 3.60 -0.02", "B -2.50 -4.32 0.01", "B 0.00 -4.36 0.22", "B 2.51 -4.33 0.33", "N 2.56 -2.92 0.50", "B -3.76 -2.17 -0.13", "N -2.54 -2.91 -0.09", "B -5.00 0.00 -0.20", "N -3.79 -0.75 -0.22", "N -5.00 1.45 -0.24", "H -1.67 -2.40 -0.11", "H -2.92 -0.25 -0.27", "H -2.76 1.59 -0.44", "H -1.25 2.67 -0.48", "H 1.25 2.65 -0.33", "H 2.73 1.58 0.11", "H 2.94 -0.25 0.56", "H 1.69 -2.42 0.60", "H 0.00 -3.17 0.29"]}, "run_times": ["r²SCAN+rVV10 relaxations of the perfect sheet's unit in VASP, at eight lattice constants (2 atoms): 412 s on 8 vCPUs (AMD EPYC).", "starting structures, relaxed by the learned potential PET-MAD-S 1.6, 2 runs (92 atoms): 110 to 411 s each on 4 vCPUs (AMD EPYC).", "r²SCAN+rVV10 relaxation in VASP, with any trials of other spin states, 10 runs (92 to 94 atoms): 396 to 22,849 s each on 16 vCPUs (AMD EPYC, Intel Xeon).", "r²SCAN+rVV10 relaxation in VASP, with any trials of other spin states (2 atoms): 1,289 s on 8 vCPUs (Intel Xeon).", "a search for resting places and paths, by the learned potential PET-MAD-S 1.6 (94 atoms): 1,930 s on 8 vCPUs (AMD EPYC).", "r²SCAN+rVV10 relaxation of one image across its path, in VASP, 51 runs (94 atoms): 701 to 6,743 s each on 16 vCPUs (AMD EPYC, Intel Xeon).", "r²SCAN+rVV10 search for a saddle in VASP, which didn't settle, 2 runs (94 atoms): 31,950 to 38,457 s each on 16 vCPUs (AMD EPYC, Intel Xeon).", "single points in VASP, with any trials of other spin states, by r²SCAN+rVV10, rev-vdW-DF2, RPBE+D3(0), 2 runs (92 to 94 atoms): 786 to 3,435 s each on 16 vCPUs (AMD EPYC, Intel Xeon).", "single points in VASP, with any trials of other spin states, by r²SCAN+rVV10, HSE06+D3(BJ), 2 runs (92 to 94 atoms): 539 to 1,280 s each on 32 vCPUs (AMD EPYC, Intel Xeon).", "the guest's vibrations by finite differences, in r²SCAN+rVV10, in VASP (2 atoms): 1,518 s on 8 vCPUs (AMD EPYC).", "single points in VASP, with any trials of other spin states, by r²SCAN+rVV10, rev-vdW-DF2, RPBE+D3(0) (2 atoms): 703 s on 8 vCPUs (AMD EPYC).", "single points in VASP, with any trials of other spin states, by r²SCAN+rVV10, HSE06+D3(BJ) (2 atoms): 447 s on 8 vCPUs (AMD EPYC).", "single points in VASP, with any trials of other spin states, by r²SCAN+rVV10 (2 atoms): 184 s on 8 vCPUs (Intel Xeon)."]}